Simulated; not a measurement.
{"film": "amorphous In–Ga–Zn oxide (In:Ga:Zn = 1:1:2)", "defect": "one H in an oxygen vacancy", "method": "Plane-wave PAW DFT in VASP 6.6.1, with the potentials In_d, Ga_d_GW, Zn, O and H, at 450 eV, in a periodic amorphous cell of about 72 metal atoms, made self-consistent at the one k-point (¼, ¼, ¼). Each run begins with a rough one in PBEsol, which in a charged cell gives a BRMIX warning, as it starts from neutral atoms. Every run is a single point at a structure that r²SCAN relaxed in our DFT code, in a cell that a learned potential had quenched. A defect's structure is a minimum from a search about one site. It needn't be the lowest there, nor its charge the stable one. The cell has one defect for about 100 O, and a uniform background cancels any charge. Its O are matched to the perfect film's by the least movement, which also names any vacant site, and a distance from the defect is from the nearest of that site and its H. r²SCAN and LAK are meta-GGAs, and HSE06 is a screened hybrid. A quadrupole coupling, as NMR sees it, is C_Q = eQV_zz/h, where V_zz is the largest principal value in size of the electric field gradient at the nucleus, with the atoms at rest and no spin. η is that tensor's asymmetry, from 0 to 1, and near 1 the sign of C_Q means little. Q is 2.85783 for ²H, −25.58 for ¹⁷O, 772 for ¹¹⁵In, 107 for ⁷¹Ga and 122 for ⁶⁷Zn, in mb (Pyykkö, Mol. Phys. 116, 1328, 2018), the last good to 8%. The cores are frozen, so their polarisation is left out. The atoms described are any H, any hydroxyl's O, the nearest metal to any H on metal and, where electrons are trapped, the nearby metal or pair of metals whose spheres gain most s electrons in r²SCAN. Beside an H, those must also match the metals that hold the electrons in our DFT code. If that leaves no O or no metal, the most changed one is added, which is that within 4 Å whose 1s level the defect moves most, up or down. In, Ga and Zn count as bonded to O within 2.65, 2.35 and 2.5 Å, and to H within 2.45, 2.2 and 2.25, and H to O within 1.3.", "film's_making": "The film is modelled by 8 cubic, periodic and stoichiometric cells of 162 atoms, with no surface and no hydrogen of their own. A learned potential cooled each from a melt, at 30 K/ps from 1,900 to 700 K, at no pressure. Most compositions were cooled more slowly, but those like this one then tend to crystallise. r²SCAN relaxed the cells to zero pressure, though a cube keeps a shear stress of about 1 GPa, and aged them: it put a vacancy (neutral, and +2) or a proton at each O, or a hydride beside each metal atom, relaxed, undid that and relaxed again, and kept any form that was over 0.04 eV lower with no O–O or metal–metal bond. A wider search can still find lower ones. A sputtered or ALD film isn't made so, and its structure may differ.", "known_errors": "Against PySCF's r²SCAN with all electrons in 11 small molecules, the gradients at In, Ga and Zn were on average 10 to 12% too small with the usual potentials, and 2 to 4% with semicore ones, which free the next s and p shells. With either they were about 4% too small at O, and 3% too large at H. In four cells of amorphous InGaZnO₄, semicore potentials raised In's by 10%, Ga's by 9% and Zn's by 4%. No value here is corrected for that. In five defects' cells with the usual potentials, a cutoff of 600 eV or four k-points moved an element's in r²SCAN by under 1% on average. No larger cell was tried, and no second code has repeated a film.", "lab_check": "Against seven measured couplings of Zn, Ga and O in crystalline oxides and hydroxides, r²SCAN's median miss was 20%, which misses our bar of 15%, LAK's 20% and HSE06's 18%. r²SCAN's were 20 to 26% too small at three Ga, 43% at the one Zn, and up to 17% too large at three O. With semicore potentials, which we tried afterwards, its median miss was 18%. We found none at In or H, or in a film.", "series": "Quadrupole couplings: single H atoms in oxygen vacancies in amorphous In–Ga–Zn oxide (In:Ga:Zn = 1:1:2)", "cell": {"name": "cell 8, site 79", "atoms_with_no_defect": "In18 Ga18 Zn36 O90", "side_Å": 12.73, "film's_density_g/cm³": 5.67}, "charge": "+1", "hydrogen_is": "H on metal", "metals_about_the_vacant_site_in_the_perfect_film": "Ga2Zn", "atoms_within_4_Å_of_the_defect_or_described_below,_by_their_numbers_in_this_cell,_xyz_in_Å": "the vacant site: -0.22 -0.21 -0.57; H 161: 0.00 0.00 0.00; Ga 31: 1.05 1.13 -0.55; Zn 68: -1.24 -0.42 1.40; O 91: 0.29 2.17 -1.84; O 93: 1.70 2.06 0.90; O 118: -0.20 0.25 2.86; O 152: -0.11 -2.82 -1.85; O 159: 2.58 0.43 -1.31; Ga 20: -0.95 -1.67 -3.01; O 131: 0.40 -0.44 -3.48; O 88: -2.79 0.73 0.89; Zn 63: 2.02 -1.07 -2.51; Ga 30: 0.79 1.82 2.50; O 139: -2.23 -2.01 1.16; Zn 57: 1.20 -3.09 -0.29; O 84: -2.71 -1.52 -2.42; O 146: 0.27 -3.06 1.44; Zn 64: 0.45 1.56 -3.68; Zn 70: 3.52 -1.08 -0.10; O 95: -3.02 2.07 -1.42; In 7: -3.79 0.16 -1.61; O 134: 2.68 -2.50 -1.41; O 89: 2.76 -2.39 1.31", "about_this_form": ["The film doesn't go back once this defect is undone, so its changes include a lasting rearrangement."], "nuclei": [{"nucleus": "²H of atom 161", "is": "an H on metal", "neighbours_(and_how_many_O_each_metal_has)": "Ga at 1.63 Å (3 O), Zn at 1.92 Å (3 O); nearest O at 2.82 and 2.86 Å", "C_Q_MHz": {"r²SCAN": 0.072, "LAK": 0.075, "HSE06": 0.074}, "η": {"r²SCAN": 0.12, "LAK": 0.13, "HSE06": 0.12}}, {"nucleus": "¹⁷O of atom 131", "is": "the most changed O within 4 Å", "neighbours_(and_how_many_O_each_metal_has)": "Ga at 1.88 Å (4 O), Zn at 1.99 Å (4 O), Zn at 2.01 Å (4 O), Zn at 2.02 Å (4 O)", "from_the_defect_Å": 2.99, "in_the_perfect_film": "Ga at 1.90 Å (4 O), Zn at 1.97 Å (4 O), Zn at 1.99 Å (4 O), Zn at 2.07 Å (4 O)", "moved_from_there_Å": 0.21, "in_the_perfect_film_in_r²SCAN": {"C_Q_MHz": -3.43, "η": 0.99}, "C_Q_MHz": {"r²SCAN": -2.98, "LAK": -2.89, "HSE06": -3.07}, "η": {"r²SCAN": 0.45, "LAK": 0.45, "HSE06": 0.42}}, {"nucleus": "⁷¹Ga of atom 31", "is": "the nearest metal to an H on metal", "neighbours": "O at 1.83, 1.84 and 1.84 Å; H at 1.63 Å; nearest metal Zn at 3.10 Å", "from_the_defect_Å": 1.63, "in_the_perfect_film": "O at 1.81, 1.85, 1.86 and 1.86 Å; nearest metal Zn at 3.05 Å", "moved_from_there_Å": 0.17, "in_the_perfect_film_in_r²SCAN": {"C_Q_MHz": 9.6, "η": 0.59}, "C_Q_MHz": {"r²SCAN": 6.4, "LAK": 6.3, "HSE06": 6.5}, "η": {"r²SCAN": 0.19, "LAK": 0.2, "HSE06": 0.21}}], "other_atoms_within_4_Å": {"columns": "the atom (and its neighbours), its distance from the defect in Å, C_Q in MHz in the perfect film in r²SCAN, the same here in r²SCAN, LAK and HSE06, and η here in r²SCAN", "rows": ["Zn 68 (3 O and 1 H, was 4 O) 1.92 -17.5 27.3 27.6 27.9 0.94", "O 91 (InGaZn) 2.75 5.34 5.96 5.50 6.22 0.38", "O 93 (Ga2Zn) 2.82 5.84 5.57 5.18 5.80 0.15", "O 118 (Ga2Zn) 2.88 5.28 5.34 4.97 5.55 0.54", "O 152 (GaZn2) 2.91 4.42 5.17 -4.81 5.37 0.97", "O 159 (GaZn3) 2.92 2.67 2.48 2.36 2.60 0.91", "Ga 20 (4 O) 2.93 10.5 22.7 22.6 23.4 0.05", "O 88 (Ga2Zn) 3.02 3.90 3.79 3.58 3.96 0.34", "Zn 63 (4 O) 3.09 14.0 -15.8 -16.0 -16.5 0.61", "Ga 30 (4 O) 3.19 20.0 21.6 21.6 22.2 1.00", "O 139 (GaZn2) 3.21 4.42 4.55 4.07 4.80 0.34", "Zn 57 (5 O) 3.22 28.3 -27.7 -28.0 -28.5 0.89", "O 84 (InGa2) 3.37 6.50 6.67 6.27 6.92 0.21", "O 146 (Ga2Zn) 3.39 4.82 4.80 4.44 4.99 0.57", "Zn 64 (4 O) 3.64 -10.6 9.2 9.2 9.5 0.92", "Zn 70 (5 O) 3.68 27.1 25.9 26.5 26.1 0.68", "O 95 (InGaZn) 3.71 -3.67 3.92 3.58 4.13 0.80", "In 7 (4 O) 3.74 -251 266 260 283 0.96", "O 134 (Zn4) 3.78 -2.64 -2.43 -2.32 -2.49 0.39", "O 89 (InGaZn2) 3.88 4.64 5.10 4.88 5.24 0.35"]}, "run_times": ["r²SCAN ground state, with core levels and field gradients, in VASP, 2 runs (162 atoms): 589 to 724 s each on 16 vCPUs (AMD EPYC).", "LAK ground state, with core levels and field gradients, in VASP (162 atoms): 842 s on 16 vCPUs (AMD EPYC).", "HSE06 ground state, with core levels and field gradients, in VASP (162 atoms): 3,655 s on 16 vCPUs (AMD EPYC)."]}